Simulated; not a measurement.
{"formula": "CaP", "space_group": "P-62m", "property": "Seebeck coefficient against doping and temperature", "of": {"carriers": "electrons"}, "method": {"name": "Boltzmann equation at a constant relaxation time, on r²SCAN's bands with spin–orbit coupling", "program": "The DFT code and BoltzTraP2 26.3.1", "known_error": "In our tests on 18 doped crystals with gaps under 1 eV in r²SCAN, it missed 76 measured coefficients by 24 μV/K in the median, and nine in ten by under 100."}, "notes": ["BoltzTraP2 interpolated the bands from 200 k-points that symmetry leaves distinct, and misses further points near the edges by about 1 meV.", "Each mass is that of one parabolic band with as many electrons and the same conductivity or Seebeck coefficient. Those are of the electrons alone, and count the undoped crystal's own among them.", "While one sign of carrier conducts, the coefficient depends on how the relaxation time changes with energy, and not on its length. The second set of values has scattering in proportion to the density of states, which in doped crystals missed measurements by more, nearly always falling short, and sometimes had the wrong sign.", "Doping only moves the Fermi level in the static crystal's bands, which is crude at 10²¹ per cm³. Phonon drag and polarons are left out, and whether the crystal can be so doped or so heated isn't calculated."], "caution": "Some of these results are doubtful; see the notes after them.", "values": {"net_doping_per_cm3": [1e+18, 1e+19, 1e+20, 1e+21], "seebeck_coefficient_microvolt_per_K": {"300 K": [-485, -291, -130, -54], "600 K": [-574, -411, -229, -107], "900 K": [-205, -430, -301, -147]}, "seebeck_coefficient_with_scattering_by_density_of_states_microvolt_per_K": {"300 K": [-414, -222, -69, -3], "600 K": [-471, -318, -137, -22], "900 K": [-34, -300, -194, -54]}, "seebeck_coefficient_by_axis_microvolt_per_K": {"a": {"300 K": [-465, -271, -113, -102], "600 K": [-421, -420, -252, -153], "900 K": [256, -251, -345, -194]}, "c": {"300 K": [-487, -293, -132, -49], "600 K": [-589, -411, -228, -102], "900 K": [-347, -452, -296, -141]}}, "conductivity_over_relaxation_time_1e18_per_ohm_m_s": {"300 K": [0.083, 0.83, 7.8, 57], "600 K": [0.077, 0.72, 6.9, 53], "900 K": [0.32, 0.69, 6.0, 49]}, "conductivity_over_relaxation_time_by_axis_1e18_per_ohm_m_s": {"a": {"300 K": [0.01, 0.1, 0.83, 7.8], "600 K": [0.0098, 0.082, 0.77, 8.0], "900 K": [0.11, 0.11, 0.79, 8.2]}, "c": {"300 K": [0.23, 2.3, 22, 160], "600 K": [0.21, 2.0, 19, 140], "900 K": [0.73, 1.9, 16, 130]}}, "undoped_seebeck_coefficient_microvolt_per_K": {"300 K": -290, "600 K": -175, "900 K": -130}, "undoped_seebeck_coefficient_with_scattering_by_density_of_states_microvolt_per_K": {"300 K": -64, "600 K": -16, "900 K": 32}, "undoped_seebeck_coefficient_by_axis_microvolt_per_K": {"a": {"300 K": 710, "600 K": 442, "900 K": 309}, "c": {"300 K": -632, "600 K": -386, "900 K": -292}}, "undoped_conductivity_over_relaxation_time_1e18_per_ohm_m_s": {"300 K": 2.2e-05, "600 K": 0.023, "900 K": 0.3}, "undoped_conductivity_over_relaxation_time_by_axis_1e18_per_ohm_m_s": {"a": {"300 K": 8.4e-06, "600 K": 0.0087, "900 K": 0.12}, "c": {"300 K": 4.9e-05, "600 K": 0.051, "900 K": 0.66}}, "undoped_carriers_of_each_sign_per_cm3": {"300 K": 170000000000000.0, "600 K": 1.9e+17, "900 K": 2.9e+18}, "fermi_level_above_the_conduction_band_bottom_eV": {"300 K": [-0.08, -0.01, 0.07, 0.25], "600 K": [-0.22, -0.1, 0.03, 0.23], "900 K": [-0.31, -0.22, -0.04, 0.2]}, "conductivity_mass_in_electron_masses": {"300 K": [0.34, 0.34, 0.36, 0.5], "600 K": [0.39, 0.39, 0.41, 0.53], "900 K": [0.46, 0.46, 0.47, 0.58]}, "seebeck_mass_in_electron_masses": {"300 K": [0.94, 0.95, 1.1, 1.8], "600 K": [1.2, 1.2, 1.3, 1.9], "900 K": [1.5, 1.5, 1.6, 2.0]}, "highest_power_factor_over_relaxation_time_1e10_W_per_m_K2_s": {"300 K": 17, "600 K": 61, "900 K": 110}, "doping_at_that_power_factor_per_cm3": {"300 K": 1e+21, "600 K": 1e+21, "900 K": 1e+21}, "seebeck_coefficient_at_that_power_factor_microvolt_per_K": {"300 K": -54, "600 K": -107, "900 K": -147}, "with_a_coefficient_of_at_least_100_microvolt_per_K": {"highest_power_factor_over_relaxation_time_1e10_W_per_m_K2_s": {"300 K": 14}, "doping_at_that_power_factor_per_cm3": {"300 K": 2e+20}, "seebeck_coefficient_at_that_power_factor_microvolt_per_K": {"300 K": -102}}, "gap_of_these_bands_eV": 0.59}, "structure": {"cell": {"a": 7.638, "c": 5.724}, "sites": [["Ca", "3f", 0.3083, 0, 0], ["Ca", "3g", 0.6428, 0, 0.5], ["P", "2e", 0, 0, 0.3042], ["P", "4h", "1/3", "2/3", 0.2007]], "relaxed_in": "r²SCAN", "starting_structure": "a calculated one from the Materials Project"}, "ground_state": {"method": "r²SCAN", "program": "dft", "energy_above_hull_meV_per_atom": 0, "magnetic_order": "none"}, "notes_on_the_results": {"notes": ["The undoped crystal's own electrons and holes change the coefficient by 10 μV/K or more up to 10¹⁸ per cm³ at 600 K and up to 10¹⁹ at 900 K, and the second set's often at heavier doping and lower temperature too. Those values hang on the gap, and on giving electrons and holes the same relaxation time. r²SCAN usually makes a gap too narrow. HSE06 gives these bands a gap of 0.97 eV.", "The bands have a gap of 0.59 eV, against a gap of 0.61 eV without spin–orbit coupling.", "Within 0.3 eV of their bottom, the conduction bands have minima at A (one valley), at M (3 valleys, 0.20 eV higher) and at H (2 valleys, with one spin, 0.26 eV higher). Valleys with a barrier of under 15 meV between them count as one. Where the coupling parts the spins, a valley that is named for a point may lie beside it.", "The undoped values hang on the gap, and the coefficient above all on the assumption that electrons and holes have the same relaxation time. At 900 K the two sets disagree even in its sign, so the bands alone don't settle it. At 300 K they hold only for a perfect crystal, since a real one's defects can outnumber so few carriers. At 300 K the coefficient can be tens of μV/K off, since the sums count no state over 18 kT from the Fermi level.", "The values without an axis are for grains of all orientations side by side. It can conduct under 5% as well in the plane of a and b as it does at best, so the coefficient there is of little use, and a few carriers of the other sign can set it.", "The highest power factor is sought among the dopings of 10¹⁷ to 10²¹ per cm³ that give the coefficient the carriers' own sign, and leave the Fermi level within 0.5 eV of the gap. At 300, 600 and 900 K it is still rising at one of those limits. At 300 K its coefficient is under 100 μV/K in size, so the carriers' own conduction of heat would leave a poor thermoelectric.", "The remaining notes are on the crystal's structure and ground state.", "At its size, the gap in r²SCAN is typically 20 to 40% too narrow, by our tests, and can be under half the real one."]}, "run_times": {"this_property": ["r²SCAN+SOC single point with band energies, 3 runs (12 atoms, 80 k-points): from 18 s (bands at 20 k-points) to 66 s (bands at 121 k-points) on 16 vCPUs (AMD EPYC), summing to 2.0 min.", "BoltzTraP2, band interpolation and Boltzmann transport (12 atoms, 18 bands, 200 irreducible k-points): 5 s on 4 vCPUs (AMD EPYC).", "BoltzTraP2, band interpolation and search for valleys (12 atoms, 18 bands, 200 irreducible k-points): 3 s on 4 vCPUs (AMD EPYC).", "Together these used 33 vCPU-minutes."]}}